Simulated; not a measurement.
{"property": "binding of a point defect to a dislocation", "host": "AlSb", "host_structure": "zinc-blende", "dislocation": "30° Shockley partial", "burgers_vector": "1/6⟨112⟩, 2.52 Å long", "line": "⟨110⟩", "glide_plane": "{111}", "core": "Al core", "form": "glide set, with its core atoms paired along the line", "defect": "Zn in place of Al", "series": ["Substitutes for Al, and its vacancy, at the 30° Shockley partial (Al core) in AlSb, by defect", "Zn in place of Al at the dislocations of AlSb, by dislocation"], "definition": "The defect's energy in the perfect crystal less that at its best place found at the core, each over the same cell without it, so that a positive value means attraction. The defect is defined by the atoms added and removed, and may take any shape. The main value has the Fermi level at the middle of each method's own gap, and on each side the charge that HSE06 makes stable there, among those found. The cores' own bands keep their filling.", "cell": "A periodic cell of 576 atoms, 17.5 Å long along the line, has two straight dislocations of opposite sign, joined by a ribbon of intrinsic stacking fault. Each lies 21 Å from the nearest other, and the cell was strained to cancel its mean stress, except along the line. The two cores are chemically unlike, and can carry opposite charges, which shifts each one's electrostatic potential. One dislocation takes the defect.", "method": "Plane-wave PAW DFT in our DFT code, at 0 K, with no vibrations or spin–orbit coupling. Every run has a cutoff of 330 eV (the middle of its fade, and below the program's default for many elements), with our DFT code's larger frozen core for Sb, and Gaussian smearing of 0.01 eV. r²SCAN relaxed the structures, at its own lattice. The values in HSE06 and a dielectric-dependent r²SCAN hybrid (9.7% exact exchange, which is 1/ε∞ in r²SCAN) are single points on those. Each supercell's energy follows our DFT code's search for lower electronic states, magnetic ones included. The reference is a perfect supercell of 576 atoms with the same length along the line. Forces are under 0.02 eV/Å, at the k-point (¼, ¼, ¼). Charged cells have Kumagai and Oba's correction, with r²SCAN's static permittivity (a mean of 11.6), and the two cells are aligned by the potential at the atoms farthest from the cores. A charge counts only where our own test finds its carriers bound to the defect, and not spread through the cell or along a core. A carrier that only a hybrid's own relaxation would trap is missed.", "search": "At the core the learned potential PET-MAD made 62 relaxations, from unlike sites and from random leaps. At each charge of the main search another learned potential relaxed 42 starts. DFT relaxed 24 structures: the lowest of those and some sites picked for their strain or bonding, and at other charges its own lowest and some with a bond opened, and some for their likeness to the crystal's best. The perfect crystal was searched likewise, with 5 in DFT.", "known_errors": "This kind of calculation missed its small check against measurements. In Si, r²SCAN binds neutral O 44% and neutral B 90% more strongly than measured, and neutral Au 53% more weakly, though measurements average over sites. A weaker check of sites, mostly against images of nitride alloys, passed with 9 of 10: in eight cases in GaN, AlN and diamond (four from one experiment) r²SCAN puts the solute on the observed side of the core, as its size alone would, and in GaN it picks the dislocation that gathers more Al, but not the one that gathers more Mg. Binding energies in other hosts, and the charge levels, are unchecked. In 15 repeats, a cell with 1.8 times the atoms changed r²SCAN's binding by 0.025 eV (3%) on average, and by up to 0.08 eV (20%) for a charged dopant in GaAs. In 5, a longer line changed it by 0.016 eV (1%) on average. In 29 random cases, two searches from different seeds, one twice as wide and neither with exchanges of atoms, gave main values within 0.05 eV in 25. For a vacancy and an interstitial in SiC they differed by 0.6 and 0.7 eV (19 and 66%). In 6 cases the energy at some charge differed by over 0.1 eV, so the other charges and the levels are less sure. On 67 bindings in 14 semiconductors, r²SCAN in VASP differed by 0.024 eV (2%) on average, and at most by 0.18 eV (43%), for Cu in InP. That leaves out five in which VASP ended in another spin state, and those in which it gave no value. In 58 tests of r²SCAN, PBEsol and RPBE on small cells, these settings gave forces within 0.5% of those at 600 eV with the default cores.", "doubts": ["A charged defect's binding here includes the electrostatic potential of a charged line, which depends on the distance to the other core, and in a real crystal on its screening.", "Some of these results are doubtful; see the notes after them."], "charge": {"at_the_core": -1, "in_the_perfect_crystal": -1}, "binding_energy_eV": {"r²SCAN": -0.05, "HSE06": -0.02, "dielectric-dependent r²SCAN hybrid": -0.04}, "agreement": "At least one is within 0.03 eV of zero, so the sign is unsure. They span 0.03 eV, or 82% of their mean size.", "by_charge": {"+3": {"r²SCAN at the core": "3 Sb at 2.56–2.57 Å, 0.0 μB, but not stable while the clean core is neutral, so the core itself may hold these carriers", "r²SCAN in the perfect crystal": "not calculated"}, "+2": {"r²SCAN at the core": "3 Sb at 2.56–2.57 Å, 1.0 μB, but not stable while the clean core is neutral, so the core itself may hold these carriers", "r²SCAN in the perfect crystal": "not calculated"}, "+1": {"r²SCAN at the core": "3 Sb at 2.56–2.57 Å, 0.0 μB", "r²SCAN in the perfect crystal": "leaves holes in a band"}, "0": {"r²SCAN at the core": "4 Sb at 2.64–2.70 Å, 1.0 μB", "r²SCAN in the perfect crystal": "leaves holes in a band"}, "−1": {"r²SCAN at the core": "4 Sb at 2.66–2.71 Å, 0.0 μB", "r²SCAN in the perfect crystal": "4 Sb at 2.64 Å, 0.0 μB", "binding_eV": {"r²SCAN": -0.05, "HSE06": -0.02}}}, "charge_levels": {"about": "Transitions between the charges that count, in eV above the perfect crystal's valence edge, so with no shallow, hydrogen-like ones. HSE06 has only the charges that r²SCAN makes stable, or nearly so, in or near its gap, at the core or in the crystal. The core's are given only within the window in which the clean core stays neutral, as judged by the clean array's bands and by opening a bond to trap two carriers.", "r²SCAN": {"crystal's_gap": 1.52, "in_the_perfect_crystal": "none found", "window": [0.14, 1.0], "at_the_core": {"+1/−1": 0.62}, "binding_eV_with_the_Fermi_level_at_the_window's_ends": [0.91, -0.05]}, "HSE06": {"crystal's_gap": 1.79, "in_the_perfect_crystal": "none found", "window": [0.28, 1.35], "at_the_core": {"+1/−1": 0.8}, "binding_eV_with_the_Fermi_level_at_the_window's_ends": [1.03, -0.02]}}, "by_place": {"about": "r²SCAN's binding at each unlike place that it relaxed, with the charge −1 there and in the perfect crystal. It leaves out 1 where the defect didn't hold that charge or the other dislocation changed, which may be lower.", "columns": ["x from the core's middle (Å)", "y", "the clean site's volume (% over the crystal's)", "nearest atoms", "binding (eV)"], "rows": [[-10.7, -10.4, 0.1, "4 Sb at 2.64 Å", -0.01, "between the dislocations"], [2.0, -3.2, 4.5, "4 Sb at 2.66–2.71 Å", -0.05], [2.1, -3.3, 3.5, "4 Sb at 2.65–2.72 Å", -0.05], [-1.9, -3.3, 2.0, "4 Sb at 2.62–2.73 Å", -0.07], [3.6, 0.3, 1.2, "4 Sb at 2.65–2.66 Å", -0.12], [-3.4, 0.3, 0.1, "4 Sb at 2.63–2.65 Å", -0.13], [-1.1, 4.0, -4.9, "4 Sb at 2.59–2.64 Å", -0.29], [0.1, 0.5, -3.7, "1 Al + 3 Sb at 2.48–2.71 Å", -0.39]]}, "structures_in_r²SCAN": {"about": "Of the main states. Atoms are given in Å from the guest, with z along the line, and at the core y normal to {111}. The crystal's nearest neighbours are 2.68 Å apart. A Löwdin charge depends on its basis, and suits only a comparison of the two places.", "clean_core": {"period_ang": 8.74, "in_8.74_ang_of_line": {"rings_of_3_4_5_or_7_atoms": {"5": 3}, "atoms_without_their_four_usual_neighbours": {"Al bonded to 1 Al and 3 Sb": 2}}, "shortest_and_longest_bonds_ang": {"Al–Sb": [2.63, 2.77], "Al–Al": [2.62, 2.62]}, "least_and_greatest_bond_angle_deg": [86, 129]}, "at_the_core": {"ang_from_the_core's_middle": 3.8, "side": "away from the extra half-plane (stretched)", "clean_site's_Voronoi_volume_percent_over_the_crystal's": 4.5, "clean_site's_neighbours": {"Sb": 4}, "electron's_potential_energy_at_the_clean_site_over_the_far_atoms'_eV": -0.05, "nearest_atoms": "4 Sb at 2.66–2.71 Å", "ang_off_its_site": 0.01, "host_atoms_that_moved_over_0.3_bonds": 0, "Lowdin_charge_e": 1.16, "moment_added_to_the_cell_muB": 0.0, "charge_correction_eV": 0.06, "atoms": ["Zn 0.00 0.00 0.00", "Sb 1.29 -0.93 2.13", "Sb 1.26 -0.94 -2.16", "Sb 0.18 2.63 0.48", "Sb -2.53 -0.82 -0.51", "Al 1.50 3.54 -1.64", "Al -3.92 -0.02 1.58", "Al 0.07 -0.04 4.33", "Al 1.25 -3.59 2.08", "Al 3.81 -0.08 -2.10", "Al 0.06 -0.05 -4.37", "Al -2.59 -3.50 -0.40", "Al 1.25 -3.59 -2.30", "Al 3.84 -0.09 2.27", "Al -1.93 3.79 1.69", "Al 1.62 3.47 2.58", "Sb -2.53 -0.83 3.85", "Sb 0.41 2.59 -3.91", "Al -3.89 0.01 -2.73"]}, "in_the_perfect_crystal": {"nearest_atoms": "4 Sb at 2.64 Å", "ang_off_its_site": 0.0, "host_atoms_that_moved_over_0.3_bonds": 0, "Lowdin_charge_e": 1.17, "moment_added_to_the_cell_muB": 0.0, "charge_correction_eV": 0.06, "atoms": ["Zn 0.00 0.00 0.00", "Sb 1.24 -0.88 -2.15", "Sb 1.24 -0.88 2.15", "Sb 0.00 2.64 0.00", "Sb -2.49 -0.88 0.00", "Al 2.48 3.56 0.00", "Al 0.02 -0.02 4.34", "Al -3.77 -0.02 2.15", "Al -2.53 -3.53 0.00", "Al 3.75 -0.02 -2.19", "Al -1.24 3.56 2.15", "Al 3.75 -0.02 2.19", "Al -3.77 -0.02 -2.15", "Al -1.24 3.56 -2.15", "Al 0.02 -0.02 -4.35", "Al 1.27 -3.53 -2.19", "Al 1.27 -3.53 2.19"]}}, "notes_on_the_results": {"doubts": ["The defect is hardly bound or is repelled, so the value is only that of the best place tried, 4 Å from the core's middle, and would tend to zero farther out."]}, "run_times": ["r²SCAN relaxation of the host alone in the dipole's cell, with a search for lower electronic states, in our DFT code (576 atoms): 37 s on one H100.", "a search of a defect's sites and shapes, with the learned potential PET-MAD, 2 runs (576 atoms): 143 to 155 s each on 16 vCPUs (AMD EPYC).", "r²SCAN relaxation of the defect in the dipole's cell, with a search for lower electronic states, in our DFT code, 24 runs (576 atoms): 35 to 233 s each on one H100.", "relaxations with a learned potential, and not DFT, 8 runs (576 atoms): 4 to 15 s each on one shared H100.", "r²SCAN relaxation of the host after the guest has left, in the dipole's cell, with a search for lower electronic states, in our DFT code, 3 runs (576 atoms): 48 to 59 s each on one H100.", "HSE06 single point of the defect in the dipole's cell, with a search for lower electronic states, in our DFT code, 4 runs (576 atoms): 62 to 66 s each on one H100.", "HSE06 single point of the host alone in the dipole's cell, with a search for lower electronic states, in our DFT code (576 atoms): 66 s on one H100.", "r²SCAN relaxation of carriers that the clean core traps, in the dipole's cell, with a search for lower electronic states, in our DFT code, 2 runs (576 atoms): 34 to 206 s each on one H100.", "HSE06 single point of carriers that the clean core traps, in the dipole's cell, with a search for lower electronic states, in our DFT code (576 atoms): 61 s on one H100.", "dielectric-dependent r²SCAN hybrid single point of the defect in the dipole's cell, with a search for lower electronic states, in our DFT code (576 atoms): 93 s on one H100.", "dielectric-dependent r²SCAN hybrid single point of the host alone in the dipole's cell, with a search for lower electronic states, in our DFT code (576 atoms): 89 s on one H100.", "r²SCAN relaxation of the host alone in the perfect supercell, with a search for lower electronic states, in our DFT code (576 atoms): 31 s on one H100.", "r²SCAN relaxation of the defect in the perfect supercell, with a search for lower electronic states, in our DFT code, 5 runs (576 atoms): 36 to 71 s each on one H100.", "HSE06 single point of the defect in the perfect supercell, with a search for lower electronic states, in our DFT code (576 atoms): 65 s on one H100.", "HSE06 single point of the host alone in the perfect supercell, with a search for lower electronic states, in our DFT code (576 atoms): 67 s on one H100.", "dielectric-dependent r²SCAN hybrid single point of the defect in the perfect supercell, with a search for lower electronic states, in our DFT code (576 atoms): 94 s on one H100.", "dielectric-dependent r²SCAN hybrid single point of the host alone in the perfect supercell, with a search for lower electronic states, in our DFT code (576 atoms): 93 s on one H100."]}